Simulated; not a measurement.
{"material": "Mg(0001) on TiAl-ended Ti₃AlN(001) (antiperovskite structure)", "family": "metal films on conducting carbides and nitrides", "design": {"metal": "Mg(0001)", "substrate": "Ti3AlN(001):TiAl"}, "interface": "Mg(0001) on TiAl-ended Ti₃AlN(001) (antiperovskite structure)", "metal_structure": "hcp", "model": "A clean film on a clean face, at 0 K. It is strained to a common cell with at least six of its atoms to a layer, and never to a smaller one or a multiple of that, even where the two lattices match, so it usually meets the face at many different sites. The work of adhesion is the work to part them, or twice the metal's surface energy if that is less. The contact angle follows from it by the Young–Dupré equation.", "method": "r²SCAN+rVV10 with PAW at 450 eV, in the DFT code. The learned potential PET-MAD searched for the face's reconstruction and the film's placing, and DFT relaxed the lowest that it found, with the ceramic's lower half held and the film's outer layers rigid. There is no dipole correction. Each material's crystal and surface energy, and an insulator's band edges, were calculated once beforehand, and aren't among this design's timed runs.", "check_against_measurements": {"summary": "The work of adhesion was compared with published wetting, mostly read at second hand (Samsonov 1980, Xiao 1996, Nicholas 1998, Frage 2002, and others). Nearly all is of liquid drops, whose works were divided by 0.78, the median ratio of the liquids' measured tensions to the calculated surface energies. Only six pairs on these crystals were scored, too few for a verdict. Changes between Ag, Cu, Co and Ni on TiN were 0.89 J/m² off, against 1.68 for predicting none. The one change of substrate was 2.7 J/m² off, against a single doubtful angle for Co on ZrN, so the least change is supported only for a change of metal. On TiN and TiC, Ag, Cu, Co and Sn came out 0.5 to 1.2 J/m² too high. Pairs that reacted in the laboratory or were disputed were left out, though some are allowed here, such as Co on TiC. The angle was not scored, and the height is unchecked. Those six are all on the rock salt structure. Two that were found later, Cu on Mo₂C and Ag on Ti₂SnC, were missed by 0.1 and 0.2 J/m². The second was calculated to wet fully, so its value is just twice silver's surface energy. The other structures are unchecked, as are films of Sb, Bi and compounds.", "properties": {"work of adhesion": {"bar": "missed, with an error in a change of 1.30 J/m² where at most 0.45 was allowed, on 4 independent changes where 8 were needed", "least_change_taken_as_resolved": "1.5 J/m²"}}}, "warnings": ["This face's ending names its highest atoms, or an ionic crystal's highest cation, which needn't make up its whole outer plane."], "caution": "Some of these results are doubtful; see the notes after them.", "work_of_adhesion_J_per_m2": 1.33, "work_to_part_J_per_m2": 1.87, "work_to_part_before_sides_relax_J_per_m2": 2.22, "work_to_part_by_PET_MAD_J_per_m2": 1.73, "given_back_as_sides_relax_J_per_m2": {"film": 0.31, "ceramic": 0.03}, "contact_angle_degrees": 0, "metal_surface_energy_J_per_m2": 0.66, "ceramic_surface_energy_mean_of_both_faces_J_per_m2": 2.02, "first_layer_above_highest_ceramic_atom_angstrom": 2.33, "first_layer_to_nearest_ceramic_atom": {"Mg–Ti": {"least_angstrom": 2.95, "mean_angstrom": 3.0, "film_atoms": 15, "film_atoms_near_the_least": 15, "near_means_within_angstrom": 0.35}, "Mg–Al": {"least_angstrom": 2.81, "mean_angstrom": 3.0, "film_atoms": 15, "film_atoms_near_the_least": 15, "near_means_within_angstrom": 0.35}, "Mg–N": {"least_angstrom": 4.7, "mean_angstrom": 4.77, "film_atoms": 15, "film_atoms_near_the_least": 15, "near_means_within_angstrom": 0.35}}, "in_the_top_angstrom_of_a_cell_of_the_bare_face": "1 Ti and 1 Al", "area_angstrom2": 134.8, "film_principal_strains": [0.0314, -0.0076], "angle_as_laid_between_film_shortest_in_plane_bond_and_face_shortest_repeat_degrees": 0.0, "k_mesh": [2, 2, 1], "crystals": ["Ti₃AlN is indexed in Pm-3m, with a = 4.105 Å, as DFT relaxed it. It started from the Materials Project's entry mp-10675, which PET-MAD relaxed first."], "structure_relaxed_by_PET_MAD": {"cell_angstrom": [[8.209, 8.209, 0.0], [-8.209, 8.209, 0.0], [0.0, 0.0, 27.463]], "elements": ["Ti", "Ti", "Ti", "Ti", "Ti", "Ti", "Ti", "Ti", "Al", "Al", "Al", "Al", "Al", "Al", "Al", "Al", "Ti", "Ti", "Ti", "Ti", "Ti", "Ti", "Ti", "Ti", "Ti", "Ti", "Ti", "Ti", "Ti", "Ti", "Ti", "Ti", "N", "N", "N", "N", "N", "N", "N", "N", "Ti", "Ti", "Ti", "Ti", "Ti", "Ti", "Ti", "Ti", "Al", "Al", "Al", "Al", "Al", "Al", "Al", "Al", "Ti", "Ti", "Ti", "Ti", "Ti", "Ti", "Ti", "Ti", "Ti", "Ti", "Ti", "Ti", "Ti", "Ti", "Ti", "Ti", "N", "N", "N", "N", "N", "N", "N", "N", "Mg", "Mg", "Mg", "Mg", "Mg", "Mg", "Mg", "Mg", "Mg", "Mg", "Mg", "Mg", "Mg", "Mg", "Mg", "Mg", "Mg", "Mg", "Mg", "Mg", "Mg", "Mg", "Mg", "Mg", "Mg", "Mg", "Mg", "Mg", "Mg", "Mg", "Mg", "Mg", "Mg", "Mg", "Mg", "Mg", "Mg", "Mg", "Mg", "Mg", "Mg", "Mg", "Mg", "Mg", "Mg", "Mg", "Mg", "Mg", "Mg", "Mg", "Mg", "Mg", "Mg", "Mg", "Mg", "Mg", "Mg", "Mg", "Mg", "Mg"], "positions_angstrom": [[6.164, 10.284, 11.837], [-2.2, 6.188, 11.851], [2.054, 14.414, 11.837], [-6.159, 10.422, 11.778], [2.056, 6.01, 11.86], [2.054, 10.139, 11.846], [-2.053, 10.283, 11.838], [-1.903, 14.396, 11.855], [4.057, 12.288, 11.822], [-4.153, 8.273, 11.79], [0.052, 16.482, 11.79], [-0.076, 4.147, 11.71], [-0.021, 8.142, 11.836], [0.053, 12.289, 11.822], [-4.023, 12.353, 11.711], [4.13, 8.142, 11.838], [-2.102, 4.106, 9.766], [-2.071, 8.209, 9.789], [-6.156, 8.227, 9.761], [2.051, 4.125, 9.744], [2.055, 8.188, 9.798], [2.053, 12.3, 9.777], [-1.998, 12.314, 9.768], [6.175, 8.209, 9.789], [4.091, 10.223, 9.792], [-4.124, 6.164, 9.783], [0.011, 14.374, 9.783], [-0.016, 2.067, 9.748], [-0.022, 6.169, 9.77], [0.006, 10.22, 9.792], [-4.097, 10.278, 9.748], [4.12, 6.165, 9.771], [-2.069, 2.05, 9.774], [-2.075, 6.159, 9.781], [-6.16, 6.158, 9.774], [2.049, 2.073, 9.749], [2.051, 6.157, 9.794], [2.049, 10.243, 9.776], [-2.041, 10.26, 9.774], [6.175, 6.158, 9.783], [-2.052, 2.052, 7.698], [-2.052, 6.157, 7.698], [-6.157, 6.157, 7.698], [2.052, 2.052, 7.698], [2.052, 6.157, 7.698], [2.052, 10.262, 7.698], [-2.052, 10.262, 7.698], [6.157, 6.157, 7.698], [-4.105, 4.105, 7.698], [-4.105, 8.209, 7.698], [0.0, 0.0, 7.698], [0.0, 4.105, 7.698], [-0.0, 8.209, 7.698], [-0.0, 12.314, 7.698], [4.105, 4.105, 7.698], [4.105, 8.209, 7.698], [-2.052, 4.105, 5.819], [-2.052, 8.21, 5.819], [-6.157, 8.21, 5.819], [2.052, 4.105, 5.819], [2.052, 8.21, 5.819], [2.052, 12.314, 5.819], [-2.052, 12.314, 5.819], [6.157, 8.21, 5.819], [4.105, 10.262, 5.82], [-4.104, 6.157, 5.82], [0.0, 14.366, 5.82], [0.0, 2.052, 5.82], [0.0, 6.157, 5.82], [0.0, 10.262, 5.82], [-4.104, 10.262, 5.82], [4.105, 6.157, 5.82], [-2.052, 2.053, 5.5], [-2.052, 6.158, 5.5], [-6.156, 6.158, 5.5], [-6.156, 10.262, 5.5], [2.053, 6.158, 5.5], [2.053, 10.262, 5.5], [-2.052, 10.262, 5.5], [-2.052, 14.367, 5.5], [2.061, 24.229, 14.218], [3.658, 19.412, 14.228], [5.674, 16.82, 14.23], [-0.342, 22.535, 14.18], [0.471, 19.436, 14.232], [2.052, 16.817, 14.137], [3.915, 14.456, 14.183], [-2.391, 20.381, 14.191], [-1.56, 16.829, 14.234], [0.191, 14.459, 14.182], [-6.16, 20.395, 14.134], [-4.22, 18.162, 14.149], [-3.774, 14.302, 14.177], [6.509, 20.379, 14.196], [0.124, 26.36, 14.154], [0.423, 23.651, 16.866], [2.06, 20.871, 16.623], [3.658, 17.851, 16.819], [-2.782, 23.391, 16.804], [-1.037, 20.767, 16.853], [0.447, 17.854, 16.816], [2.052, 15.107, 16.766], [-4.41, 20.702, 16.757], [-2.749, 18.083, 16.833], [-1.319, 15.182, 16.804], [0.307, 12.491, 16.758], [-6.153, 18.109, 16.715], [3.691, 23.649, 16.865], [5.151, 20.762, 16.855], [6.857, 18.079, 16.834], [2.05, 22.642, 19.4], [3.692, 19.906, 19.4], [5.334, 17.169, 19.4], [-1.234, 22.642, 19.4], [0.408, 19.906, 19.4], [2.05, 17.169, 19.4], [3.692, 14.433, 19.4], [-2.875, 19.906, 19.4], [-1.234, 17.169, 19.4], [0.408, 14.433, 19.4], [-6.159, 19.906, 19.4], [-4.517, 17.169, 19.4], [-2.875, 14.433, 19.4], [6.976, 19.906, 19.4], [0.408, 25.379, 19.4], [0.408, 23.554, 21.963], [2.05, 20.818, 21.963], [3.692, 18.081, 21.963], [-2.875, 23.554, 21.963], [-1.234, 20.818, 21.963], [0.408, 18.081, 21.963], [2.05, 15.345, 21.963], [-4.517, 20.818, 21.963], [-2.875, 18.081, 21.963], [-1.234, 15.345, 21.963], [0.408, 12.608, 21.963], [-6.159, 18.081, 21.963], [3.692, 23.554, 21.963], [5.334, 20.818, 21.963], [6.976, 18.081, 21.963]]}, "structure_relaxed_by_DFT": {"cell_angstrom": [[8.209, 8.209, 0.0], [-8.209, 8.209, 0.0], [0.0, 0.0, 27.463]], "elements": ["Ti", "Ti", "Ti", "Ti", "Ti", "Ti", "Ti", "Ti", "Al", "Al", "Al", "Al", "Al", "Al", "Al", "Al", "Ti", "Ti", "Ti", "Ti", "Ti", "Ti", "Ti", "Ti", "Ti", "Ti", "Ti", "Ti", "Ti", "Ti", "Ti", "Ti", "N", "N", "N", "N", "N", "N", "N", "N", "Ti", "Ti", "Ti", "Ti", "Ti", "Ti", "Ti", "Ti", "Al", "Al", "Al", "Al", "Al", "Al", "Al", "Al", "Ti", "Ti", "Ti", "Ti", "Ti", "Ti", "Ti", "Ti", "Ti", "Ti", "Ti", "Ti", "Ti", "Ti", "Ti", "Ti", "N", "N", "N", "N", "N", "N", "N", "N", "Mg", "Mg", "Mg", "Mg", "Mg", "Mg", "Mg", "Mg", "Mg", "Mg", "Mg", "Mg", "Mg", "Mg", "Mg", "Mg", "Mg", "Mg", "Mg", "Mg", "Mg", "Mg", "Mg", "Mg", "Mg", "Mg", "Mg", "Mg", "Mg", "Mg", "Mg", "Mg", "Mg", "Mg", "Mg", "Mg", "Mg", "Mg", "Mg", "Mg", "Mg", "Mg", "Mg", "Mg", "Mg", "Mg", "Mg", "Mg", "Mg", "Mg", "Mg", "Mg", "Mg", "Mg", "Mg", "Mg", "Mg", "Mg", "Mg", "Mg"], "positions_angstrom": [[6.148, 10.288, 11.814], [-2.209, 6.192, 11.838], [2.052, 14.437, 11.828], [-6.158, 10.413, 11.769], [2.053, 6.045, 11.829], [2.053, 10.124, 11.837], [-2.042, 10.288, 11.814], [-1.896, 14.401, 11.837], [4.049, 12.293, 11.828], [-4.15, 8.278, 11.783], [0.045, 16.486, 11.782], [-0.065, 4.149, 11.726], [-0.027, 8.145, 11.84], [0.055, 12.292, 11.827], [-4.04, 12.358, 11.724], [4.132, 8.145, 11.84], [-2.089, 4.109, 9.761], [-2.064, 8.211, 9.763], [-6.157, 8.221, 9.736], [2.052, 4.122, 9.732], [2.053, 8.198, 9.783], [2.052, 12.305, 9.769], [-2.014, 12.318, 9.761], [6.167, 8.211, 9.763], [4.096, 10.241, 9.776], [-4.117, 6.169, 9.769], [0.013, 14.38, 9.769], [-0.006, 2.069, 9.729], [-0.015, 6.168, 9.755], [0.009, 10.24, 9.775], [-4.099, 10.279, 9.73], [4.119, 6.167, 9.755], [-2.061, 2.054, 9.76], [-2.065, 6.158, 9.772], [-6.157, 6.155, 9.765], [2.052, 2.067, 9.745], [2.052, 6.165, 9.774], [2.052, 10.253, 9.767], [-2.044, 10.264, 9.759], [6.169, 6.158, 9.771], [-2.052, 2.052, 7.698], [-2.052, 6.157, 7.698], [-6.157, 6.157, 7.698], [2.052, 2.052, 7.698], [2.052, 6.157, 7.698], [2.052, 10.262, 7.698], [-2.052, 10.262, 7.698], [6.157, 6.157, 7.698], [-4.105, 4.105, 7.698], [-4.105, 8.209, 7.698], [0.0, 0.0, 7.698], [0.0, 4.105, 7.698], [0.0, 8.209, 7.698], [0.0, 12.314, 7.698], [4.105, 4.105, 7.698], [4.105, 8.209, 7.698], [-2.052, 4.105, 5.819], [-2.052, 8.21, 5.819], [-6.157, 8.21, 5.819], [2.052, 4.105, 5.819], [2.052, 8.21, 5.819], [2.052, 12.314, 5.819], [-2.052, 12.314, 5.819], [6.157, 8.21, 5.819], [4.105, 10.262, 5.82], [-4.104, 6.157, 5.82], [0.0, 14.366, 5.82], [0.0, 2.052, 5.82], [0.0, 6.157, 5.82], [0.0, 10.262, 5.82], [-4.104, 10.262, 5.82], [4.105, 6.157, 5.82], [-2.052, 2.053, 5.5], [-2.052, 6.158, 5.5], [-6.156, 6.158, 5.5], [-6.156, 10.262, 5.5], [2.053, 6.158, 5.5], [2.053, 10.262, 5.5], [-2.052, 10.262, 5.5], [-2.052, 14.367, 5.5], [2.052, 24.229, 14.19], [3.653, 19.387, 14.225], [5.693, 16.826, 14.21], [-0.334, 22.511, 14.166], [0.449, 19.386, 14.227], [2.05, 16.791, 14.124], [3.942, 14.452, 14.161], [-2.387, 20.372, 14.174], [-1.585, 16.828, 14.211], [0.161, 14.449, 14.16], [-6.156, 20.424, 14.111], [-4.243, 18.174, 14.142], [-3.768, 14.305, 14.166], [6.489, 20.37, 14.173], [0.14, 26.384, 14.141], [0.411, 23.657, 16.837], [2.052, 20.906, 16.574], [3.66, 17.836, 16.799], [-2.787, 23.389, 16.779], [-1.042, 20.764, 16.829], [0.444, 17.835, 16.8], [2.052, 15.092, 16.725], [-4.408, 20.69, 16.721], [-2.76, 18.071, 16.818], [-1.319, 15.178, 16.778], [0.303, 12.48, 16.72], [-6.157, 18.101, 16.704], [3.692, 23.656, 16.838], [5.145, 20.765, 16.829], [6.863, 18.072, 16.816], [2.053, 22.634, 19.352], [3.695, 19.898, 19.352], [5.337, 17.162, 19.352], [-1.231, 22.634, 19.352], [0.411, 19.898, 19.352], [2.053, 17.162, 19.352], [3.695, 14.425, 19.352], [-2.873, 19.898, 19.352], [-1.231, 17.162, 19.352], [0.411, 14.425, 19.352], [-6.157, 19.898, 19.352], [-4.515, 17.162, 19.352], [-2.873, 14.425, 19.352], [6.978, 19.898, 19.352], [0.411, 25.371, 19.352], [0.411, 23.547, 21.915], [2.053, 20.81, 21.915], [3.695, 18.074, 21.915], [-2.873, 23.547, 21.915], [-1.231, 20.81, 21.915], [0.411, 18.074, 21.915], [2.053, 15.337, 21.915], [-4.515, 20.81, 21.915], [-2.873, 18.074, 21.915], [-1.231, 15.337, 21.915], [0.411, 12.601, 21.915], [-6.156, 18.074, 21.915], [3.695, 23.547, 21.915], [5.337, 20.81, 21.915], [6.978, 18.074, 21.915]]}, "work_of_adhesion_is_capped": "The calculated work to part is larger than the metal's own work of cohesion, so the work of adhesion is the latter. The work to part is the interface's, and a margin of under about 0.1 J/m² doesn't settle which would break first.", "notes_on_the_results": {"warnings": ["The first layer's atoms have moved sideways against one another by 0.7 Å in rms, so that layer has turned or rearranged under the rest of the film, and the results are for that structure. In PET-MAD this placing takes 1.73 J/m² to part, against a median of 1.72 for all 16."]}, "run_times": ["search of a film's placings with PET-MAD (140 atoms): 159 s on 16 vCPUs (AMD EPYC).", "r²SCAN+rVV10 relaxation of a slab, 5 runs (60 to 140 atoms): 37 to 404 s each on 16 vCPUs (AMD EPYC, Intel Xeon)."]}